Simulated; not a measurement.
{"formula": "AgHgSI", "space_group": "Pmma", "property": "barrier to an ion's migration", "of": {"ion": "Ag", "charge": 1, "mechanism": "interstitial", "path": "the easiest"}, "method": {"name": "HSE06 in a supercell, on paths from nudged elastic bands in the learned potential PET-MAD", "program": "The DFT code, with UPET 0.3.1 and ASE 3.30 for the paths", "known_error": "In our tests on 21 barriers of charged defects in insulators, nearly all of them vacancies, HSE06 missed the measured one by 0.16 eV on average and was too low in 17, where r²SCAN missed by 0.13 eV."}, "notes": ["The barrier is the least energy, above the lowest form of one isolated interstitial, at which the hops that were found join into an endless path. The energy to make the interstitial, its binding to other defects, and zero-point motion are left out.", "The supercell has 64 atoms and repeats every 13.5 Å, with the crystal's lattice held. The interstitial is made by adding Ag⁺, against a uniform background charge, so no polaron goes with it. The lattice is r²SCAN+rVV10's, and HSE06's own could give another barrier. Nothing is added to HSE06 for the dispersion forces that the ground state's method has. The potential has no notion of charge, so its own energies may be those of another charge.", "The potential's own figures, the hops' lengths and the size corrections come from structures that the learned potential PET-MAD relaxed and DFT didn't. The potential was trained on r²SCAN, and has no notion of charge.", "Each energy has its own size correction, for the strain between the defect and its periodic copies, which the potential finds in a cell of 320 atoms.", "HSE06 samples the supercell's whole zone with one special k-point.", "The search follows a limited number of forms and hops, and can miss a lower path.", "Fixed settings of the search for hops, unless a run says otherwise: BFGS relaxes the defect's forms to 0.015 eV/Å or for 150 steps, whichever comes first. Each hop is first relaxed halfway along, in up to 5 of the roomiest ways past the atoms in between. Only hops that may bear on a barrier, and a few more, get a band, by one of those ways. Another way gets one only if its middle lies below that band's top, so a lower way can be missed. A band starts with 5 to 9 images between its ends, and has springs of 1 eV/Å² and the improved tangent. FIRE moves it to 0.3 eV/Å or for 25 steps, and then, with its top image climbing and looser limits for the others, to 0.04 eV/Å or for 80 steps. A band that passes a resting place is split there. A top image that hasn't settled is then moved on its own, by BFGS. A hop is given up if its ends relax to other places, if over 0.12 eV/Å is left on its top image, or if an atom jumps over 2.2 Å between images. In a larger cell BFGS relaxes each form and saddle to 0.01 eV/Å or for 110 steps, with a saddle kept from moving along its unstable mode, or along its band if none is found. It counts as lost there if its fastest atom's distance to one of its 4 nearest neighbours changes by over 0.3 Å. Any band still running 120 minutes into the search is stopped, and so is any relaxation at 180 minutes.", "Fixed settings of the denser bands in PET-MAD: up to 12 hops that still have no saddle, and may decide the easiest path or the barrier that was asked for, get such bands from two starts, and keep the lower. Those have 7 to 35 images between their ends, whatever number the run has set, and springs of 5 eV/Å². FIRE moves them whole for up to 250 steps, and only then do their top images climb, by BFGS. They are given up 220 minutes into the search, and in this potential the search's other two limits on time are 180 minutes longer than usual.", "Fixed settings of DFT's correction of a hop: it takes up to 10 quasi-Newton steps, which start from the potential's force constants and move no atom over 0.2 Å. They end once the next is predicted to change the energy by under 0.02 eV, or 0.06 after the last that is allowed, and that change is added. A saddle whose first forces reach 0.15 eV/Å (rms) is also tested by a step off it, if any step is left. HSE06 takes its own such steps after the semilocal functional's, from that one's geometry and force constants wherever it has settled the cell.", "The values leave out spin–orbit coupling.", "The remaining notes are on the crystal's structure and ground state.", "r²SCAN+rVV10 puts Cu's and Ag's filled d levels too high, so such a compound's gap is typically 0.6 to 1.1 eV too narrow, and can close."], "caution": "Some of these results are doubtful; see the notes after them.", "values": {"barrier_eV": 0.09, "path_crosses_the_crystal": "along a", "hops_calculated_in_DFT": [{"between": "form D and form D", "length_Å": 1.34, "saddle_above_the_lowest_form_eV": 0.09}, {"between": "form A and form D", "length_Å": 2.27, "saddle_above_the_lowest_form_eV": 0.09}], "energy_above_the_lowest_form_eV": {"form A": 0.0, "form D": 0.07, "form B": 0.09, "form C": 0.14}, "size_correction_in_the_barrier_eV": -0.01, "by_the_learned_potential_alone": {"barrier_eV": 0.15, "energies_along_the_limiting_hop_without_size_correction_eV": [0.0, 0.04, 0.1, 0.14, 0.16, 0.17, 0.17]}}, "structure": {"cell": {"a": 9.77, "b": 4.659, "c": 10.083}, "sites": [["Ag", "4i", 0.0841, 0, 0.2859], ["Hg", "2b", 0, 0.5, 0], ["Hg", "2f", 0.25, 0.5, 0.7357], ["S", "4j", 0.006, 0.5, 0.7617], ["I", "2e", 0.25, 0, 0.0219], ["I", "2e", 0.25, 0, 0.5149]], "relaxed_in": "r²SCAN+rVV10", "starting_structure": "a measured one from the Crystallography Open Database"}, "ground_state": {"method": "r²SCAN+rVV10", "program": "dft", "energy_above_hull_meV_per_atom": 0, "magnetic_order": "none"}, "notes_on_the_results": {"notes": ["As the potential relaxes it, without DFT, the interstitial can rest in several forms. Form A is at (0.25, 0.50, 0.35), with 2 S at 2.77 Å, 2 I at 2.90 Å and 4 Ag at 2.95 Å. Form B, which is 0.09 eV higher, is at (0.00, 0.24, 0.50), with 2 S at 2.83 Å, 2 I at 2.83 Å and 2 Ag at 2.85 Å. Form C, which is 0.14 eV higher, is at (0.00, 0.00, 0.50), with 2 I at 2.69 Å, 4 S at 3.50 to 3.53 Å and 2 Ag at 2.78 Å. Form D, which is 0.13 eV higher, is at (0.07, 0.50, 0.49), with 2 S at 2.66 to 2.83 Å, 2 I at 2.94 Å and 3 Ag at 3.08 to 3.59 Å.", "In the potential the limiting hop only rises, with no saddle, so its top is the interstitial at its upper end.", "For comparison, r²SCAN+rVV10 by the DFT code puts the limiting saddle 0.12 eV above the same form of the interstitial, with the same correction for the cell's size, where HSE06 has 0.09. r²SCAN+rVV10's forces were already small for the interstitial and the saddle, which it left as the potential had relaxed them.", "On the interstitial as the potential had relaxed it, HSE06 found forces of 0.13 eV/Å (rms), and took 1 step, which moved atoms by up to 0.11 Å. On the saddle as the potential had relaxed it, HSE06 found forces of 0.13 eV/Å (rms), and took 1 step, which moved atoms by up to 0.13 Å.", "Of 5 candidate hops, the potential has a finished band for 4. The search dropped 1 of the 5 beforehand, for lying over about 5 eV halfway or for sliding to another resting place. With no correction for the cell's size, it has the limiting hop's top at 0.17 eV. The lowest hops that this calculation left to the potential are one from form B to form C, of 1.14 Å along b, with its top at 0.14 eV; one from form D to form B, of 1.32 Å, at 0.17 eV.", "To the potential this lattice is squeezed, with a mean pressure of 1.1 GPa, which can shift its own values.", "In the supercell the potential has 0.17 eV for the saddle that limits its own easiest path, and on the same structures, with no atom moved, a second potential, PET-OMat, has 0.17 eV."]}, "run_times": {"this_property": ["HSE06 single point (16 atoms, 12 k-points): 17 s on 16 vCPUs (AMD EPYC).", "HSE06 single point, 12 runs (65 atoms, 1 k-point, charged cell): 62 to 81 s each on 32 vCPUs (AMD EPYC), summing to 14 min.", "The learned potential PET-MAD, relaxations and nudged elastic bands for an interstitial's hops, then single points of the smaller cell in PET-OMat (65 atoms, at least 4 paths, minima and saddles relaxed again with 321 atoms): 4.6 min on 16 vCPUs (AMD EPYC).", "The learned potential PET-MAD, finite-difference Hessian to precondition DFT's steps, 6 runs (65 atoms): 62 to 64 s each on 4 vCPUs (AMD EPYC), summing to 6.3 min.", "r²SCAN+rVV10 single point, 8 runs (65 atoms, 1 k-point, charged cell): 13 to 18 s each on 16 vCPUs (AMD EPYC), summing to 2.0 min.", "Together these used 9.9 vCPU-hours."]}}